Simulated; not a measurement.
{"formula": "BaCaRu2Ge2", "space_group": "P4mm", "property": "electric field gradients and quadrupole couplings", "method": {"name": "r²SCAN", "program": "dft", "known_error": "In our tests on 74 crystals, 83 quadrupole couplings of various elements lay typically 10% from the measured ones, and within 25% four times in five, though small ones can be far off."}, "notes": ["The gradients are for atoms at rest. Vzz is the tensor's principal value of largest size. A coupling is the size of eQVzz/h, for the isotope's tabulated quadrupole moment Q (Stone, IAEA, INDC(NDS)-0833, 2021). A site's number counts its element's sites in the structure's order."], "caution": "Some of these results are doubtful; see the notes after them.", "structure": {"cell": {"a": 4.379, "c": 7.388}, "sites": [["Ba", "1a", 0, 0, 0], ["Ca", "1b", 0.5, 0.5, 0.388], ["Ru", "2c", 0.5, 0, 0.6609], ["Ge", "1a", 0, 0, 0.507], ["Ge", "1b", 0.5, 0.5, 0.8218]], "relaxed_in": "r²SCAN", "starting_structure": "a calculated one from the Open Quantum Materials Database"}, "values": {"sites": {"Ba": {"Vzz_1e21_V_per_m2": -6.86, "asymmetry": 0.0, "Vzz_axis": "along c (towards a neighbouring Ge)", "isotope": "137Ba", "quadrupole_coupling_size_MHz": 39.2, "highest_NQR_line_MHz": 19.6}, "Ca": {"Vzz_1e21_V_per_m2": 0.26, "asymmetry": 0.0, "isotope": "43Ca", "quadrupole_coupling_size_MHz": 0.261, "highest_NQR_line_MHz": 0.056}, "Ru": {"Vzz_1e21_V_per_m2": 7.38, "asymmetry": 0.09, "isotope": "101Ru", "quadrupole_coupling_size_MHz": 82.1, "highest_NQR_line_MHz": 24.6}, "Ge1": {"Vzz_1e21_V_per_m2": 2.5, "asymmetry": 0.0, "isotope": "73Ge", "quadrupole_coupling_size_MHz": 11.9, "highest_NQR_line_MHz": 1.98}, "Ge2": {"Vzz_1e21_V_per_m2": 1.34, "asymmetry": 0.0, "isotope": "73Ge", "quadrupole_coupling_size_MHz": 6.35, "highest_NQR_line_MHz": 1.06}}}, "ground_state": {"method": "r²SCAN", "program": "dft", "energy_above_hull_meV_per_atom": 21, "magnetic_order": "none"}, "notes_on_the_results": {"notes": ["At Ca, Ru, Ge1 and Ge2, a coarser mesh of k-points may change the gradient by up to a quarter, or by 0.04 × 10²¹ V/m² where it is small."]}, "run_times": {"this_property": ["r²SCAN single point with electric field gradients (6 atoms, 2,704 k-points): 21 s on 16 vCPUs (AMD EPYC).", "r²SCAN single point with electric field gradients (6 atoms, 1,440 k-points): 35 s on 4 vCPUs (AMD EPYC).", "Together these used 7.9 vCPU-minutes."]}}